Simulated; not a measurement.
{"formula": "Sc4Rh2Cu3", "space_group": "C2/m", "property": "orbital make-up of the electronic states", "method": {"name": "r²SCAN, with Löwdin's projections of the states", "program": "our DFT code", "known_error": "In our tests on 61 crystals, our DFT code and VASP agreed within 0.05 eV on a centre and 1 point on a share nine times in ten, but another choice of orbitals often changes a share by 10 to 60% of itself, and typically moves a centre by 0.1 eV, or by 0.3 for an early metal's d and 0.7 for a metal's p."}, "notes": ["Our DFT code projects the states on free atoms' orbitals, made orthogonal by Löwdin's method, and our own script averages over energy, so counts and shares are approximate.", "A shell's centre is the mean energy of the middle 80% of its filled states, over all its element's atoms, and its marks are the means around their 10% and 90% points. Its count includes its share of the bonds, so a formally empty shell has one too.", "Energies are from the Fermi level, and states are counted down to −12 eV, or −17 for Sc 3d. A shell may have gaps between its marks, so its centre is a mean and needn't be a level. Weight in a distant band can pull a mark far out, and the centre too.", "Densities of states are of both spins, and are converged to about 5%, except beside narrow peaks and in dips. Those at the Fermi level are averaged over about 0.1 eV, so beside a steep edge they take in its tail.", "The rest of the states lies in shells that aren't named, such as most elements' outer s, or in no orbital, as between the atoms. Most metals' empty p shells aren't projected on, so their neighbours' counts and shares take in part of that weight.", "The d shell of Sc is wide enough to take in part of the neighbours' states, so its weight in the filled states and at the Fermi level can be too high."], "structure": {"cell": {"a": 7.931, "b": 4.294, "c": 8.623, "beta": 95.21}, "sites": [["Sc", "4i", 0.025, 0, 0.3302], ["Sc", "4i", 0.34, 0, 0.1128], ["Rh", "4i", 0.3153, 0, 0.7807], ["Cu", "2a", 0, 0, 0], ["Cu", "4i", 0.3406, 0, 0.4698]], "relaxed_in": "r²SCAN", "starting_structure": "a calculated one from the Alexandria database"}, "values": {"filled_shells": {"Sc 3d": {"electrons_per_atom": 1.9, "centre_eV": -2.33, "lower_mark_eV": -4.3, "upper_mark_eV": -0.3}, "Rh 4d": {"electrons_per_atom": 8.5, "centre_eV": -2.87, "lower_mark_eV": -4.0, "upper_mark_eV": -1.8}, "Cu 3d": {"electrons_per_atom": 9.7, "centre_eV": -3.28, "lower_mark_eV": -4.0, "upper_mark_eV": -2.3}}, "states_at_the_fermi_level_per_eV_per_atom": 0.54, "mean_states_per_eV_per_atom_in_ranges_from_the_fermi_level": {"−1.5 to 0 eV": 0.47, "−0.3 to 0 eV": 0.5, "0 to 0.3 eV": 0.53, "0 to 1.5 eV": 0.81}, "shares_at_the_fermi_level_percent": {"Sc 3d": 51, "Rh 4d": 12, "Cu 3d": 5, "the rest": 32}, "states_at_the_fermi_level_per_eV_per_atom_of_its_element": {"Sc 3d": 0.62, "Rh 4d": 0.28, "Cu 3d": 0.087}}, "ground_state": {"method": "r²SCAN", "program": "our DFT code", "energy_above_hull_meV_per_atom": 101, "magnetic_order": "none"}, "notes_on_the_results": {"notes": ["Within 1.5 eV of the Fermi level the density of states, per eV and atom and averaged over about 0.1 eV, is highest (1.16) at the upper end of that range. Within 1.5 eV of the Fermi level it is lowest (0.42) at −0.70 eV."]}, "run_times": {"this_property": ["Our DFT code, r²SCAN single point with density of states (9 atoms, 400 k-points, 2,312-point k-mesh for the density of states): 55 s on 16 vCPUs (Intel Xeon)."]}}